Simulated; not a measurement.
{"formula": "Ba2YF7", "space_group": "C2/c", "property": "relaxed structure and formation energy", "method": {"name": "r²SCAN", "program": "dft", "known_error": "On oxides and halides in our tests, it missed measured formation enthalpies by 0.07 eV per atom and volumes by 1% on average. Its competing phases and elements may have used any of our builds. Put on one zero, their energies agreed within 0.13 meV per atom in nine of ten, but about one magnetic run in fifty ended in another state."}, "notes": ["A learned potential took the relaxation's first steps, and DFT finished it. No distortion of lower symmetry was looked for, except any that an order of spins or orbitals brings, so the crystal may be unstable against one.", "The hull is built from a list of measured and predicted phases of these elements, in the same method. Most of those were relaxed by a learned potential and then loosely by DFT, which in a few left the potential's cell as it was.", "In our tests the cohesive energies of 22 transition metals missed by 0.4 eV per atom on average, and a compound carries its elements' errors in proportion.", "A label such as F1 counts that element's sites, in the structure's order.", "The formation energy is relative to bcc Ba, hcp Y (ferromagnetic in r²SCAN, unlike the real metal; the moments lower that metal by about 40 meV per Y atom) and F₂ molecules.", "The relaxed crystal is itself among the listed phases, one from the Materials Project.", "The gap of a halide in r²SCAN is typically 25 to 35% too narrow, by our tests."], "structure": {"cell": {"a": 13.619, "b": 6.728, "c": 8.099, "beta": 125.43}, "sites": [["Ba", "8f", 0.1785, 0.0061, 0.2579], ["Y", "4e", 0, 0.5134, 0.25], ["F", "4e", 0, 0.8635, 0.25], ["F", "8f", 0.0822, 0.3618, 0.0748], ["F", "8f", 0.126, 0.2586, 0.4549], ["F", "8f", 0.1868, 0.3832, 0.8621]], "relaxed_in": "r²SCAN", "before_relaxation": {"source": "a calculated one from the Materials Project", "space_group": "C2/c", "cell": {"a": 13.824, "b": 6.804, "c": 8.232, "beta": 125.41}, "sites": [["Ba", "8f", 0.1795, 0.0062, 0.2609], ["Y", "4e", 0, 0.5148, 0.25], ["F", "4e", 0, 0.8653, 0.25], ["F", "8f", 0.082, 0.3606, 0.0728], ["F", "8f", 0.1261, 0.2597, 0.4539], ["F", "8f", 0.1862, 0.3835, 0.8605]]}}, "values": {"formation_energy_eV_per_atom": -4.298, "energy_above_hull_meV_per_atom": 39, "cohesive_energy_eV_per_atom": 5.73, "band_gap_eV": 7.9, "gap_is_direct": false, "least_direct_gap_eV": 7.94, "density_g_per_cm3": 5.45, "volume_Å3_per_atom": 15.12, "magnetic_order": "none", "dimensions_of_bonding": 3, "is_polar": false, "nearest_neighbours_Å": {"Y–F": 2.26, "Ba–F": 2.58}, "neighbours": {"Ba": "9 F at 2.58 to 2.88 Å [1 more F at 3.46 Å]", "Y": "9 F at 2.26 to 2.48 Å", "F1": "1 Y at 2.36 Å and 2 Ba at 2.58 Å", "F2": "2 Y at 2.34 and 2.48 Å and 2 Ba at 2.72 and 2.88 Å", "F3": "1 Y at 2.31 Å and 3 Ba (1 at 2.70, 1 at 2.77 and 1 at 2.80 Å)", "F4": "1 Y at 2.26 Å and 3 Ba (1 at 2.63, 1 at 2.64 and 1 at 2.73 Å)"}, "shortest_distances_of_other_pairs_Å": {"Ba–Y": 3.85, "Ba–Ba": 3.93}, "lowest_mixture_of_other_formulas": [{"formula": "Ba4Y3F17", "space_group": "P1", "share_of_atoms": 0.8, "formation_energy_eV_per_atom": -4.376, "structure_is_from": "the Materials Project"}, {"formula": "BaF2", "space_group": "Fm-3m", "share_of_atoms": 0.2, "formation_energy_eV_per_atom": -4.183, "structure_is_from": "the Materials Project"}], "energy_above_that_mixture_meV_per_atom": 39}, "notes_on_the_results": {"notes": ["Through its 9 F, Ba shares faces with 2 Ba and 1 Y, edges with 4 Ba and 3 Y, and corners with 1 Ba and 2 Y. Through its 9 F, Y shares faces with 2 Ba, edges with 6 Ba and 2 Y, and corners with 4 Ba.", "Another structure of this formula, one from the Materials Project in space group P2_1/c, lies 21 meV per atom below the crystal. That structure has a formation energy of −4.319 eV per atom and 16.6 Å³ per atom, and is listed with 40 atoms in its primitive cell. On its own mesh of k-points, that structure's gap is 7.9 eV in r²SCAN.", "No moments survive from a start with parallel spins.", "The band gap is indirect, from a point near k = (1, 0.31, 0) to Γ. The least direct gap lies at Γ. Here k is in the reciprocal axes of the conventional cell."]}, "run_times": {"relaxation_and_ground_state": ["The learned potential PET-MAD, first guess at the structure, which DFT may not use (20 atoms): 13 s on 4 vCPUs (Intel Xeon).", "r²SCAN single point, 2 runs (20 atoms): 10 s (135 k-points) and 18 s (36 k-points, spin-polarised) on 4 vCPUs.", "r²SCAN relaxation (20 atoms, 36 k-points, 4 steps): 33 s on 4 vCPUs (AMD EPYC 7R32).", "r²SCAN single point with band energies (20 atoms, 36 k-points, bands at 76 k-points): 12 s on 16 vCPUs (AMD EPYC).", "r²SCAN single point with band energies (20 atoms, 36 k-points, bands at 13 k-points): 18 s on 4 vCPUs (Intel Xeon Platinum 8488C).", "Together these used 9.3 vCPU-minutes."]}}